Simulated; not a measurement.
{"formula": "Cs2ZrBr4F2", "space_group": "C2/m", "property": "band gap", "method": {"name": "HSE06, without phonons or spin–orbit coupling, but for the values that name the coupling", "program": "dft"}, "notes": ["Coordinates of k are in the reciprocal axes of the conventional cell."], "values": {"band_gap_eV": 4.15, "gap_type": "indirect", "valence_top_at": "zone-boundary point k = (0, 0, 0.5)", "conduction_bottom_at": "Γ", "least_direct_gap_eV": 4.19, "least_direct_gap_at": "Γ", "band_gap_with_spin_orbit_eV": 4.13}, "structure": {"cell": {"a": 12.199, "b": 7.651, "c": 6.069, "beta": 103.2}, "sites": [["Cs", "4i", 0.3277, 0, 0.6636], ["Zr", "2a", 0, 0, 0], ["Br", "8j", 0.0969, 0.2476, 0.8036], ["F", "4i", 0.1319, 0, 0.2588]], "relaxed_in": "r²SCAN+rVV10", "starting_structure": "a calculated one from the Alexandria database"}, "ground_state": {"method": "r²SCAN+rVV10", "program": "dft", "energy_above_hull_meV_per_atom": 55, "band_gap_eV": 3.35, "magnetic_order": "none"}, "notes_on_the_results": {"notes": ["The gap with spin–orbit coupling is HSE06's, less the 0.02 eV that the coupling takes from the gap in r²SCAN on this structure."], "on_the_method": {"known_error": "In our tests on ten ionic halides to which it gave 4 to 6 eV, HSE06 was 1.1 to 2.6 eV narrower than the measured band gap."}}, "run_times": {"this_property": ["HSE06 single point with band energies (9 atoms, 3×3×3 k-mesh, bands at 6 k-points): 16 s on 16 vCPUs (Intel Xeon).", "r²SCAN single point, 2 runs (9 atoms): 10 s (36 k-points) and 19 s (147 k-points) on 4 vCPUs (Intel Xeon).", "r²SCAN single point with band energies, 2 runs (9 atoms, 36 k-points): 9 s (bands at 26 k-points) and 33 s (bands at 84 k-points) on 4 vCPUs.", "r²SCAN+SOC single point with band energies (9 atoms, 36 k-points, with a search for the band edges over many further k-points): 12 s on 16 vCPUs (Intel Xeon).", "Together these used 12 vCPU-minutes.", "Of these, the runs added for a study of the band edges with spin–orbit coupling (methods run: r²SCAN, r²SCAN+SOC) used 7.9 vCPU-minutes.", "A calculation may also rest on runs that weren't added for it."]}}